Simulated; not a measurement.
{"formula": "Mg3NiIr2", "space_group": "Cmmm", "property": "plasma frequency and Fermi velocity", "method": {"name": "r²SCAN", "program": "The DFT code and BoltzTraP2 26.3.1", "known_error": "In our tests on 28 metals, its plasma frequencies missed the measured ones by 13% in the median and were mostly too high, most of all in the magnets Fe and FeSn, at 1.7 and 2.6 times the measured."}, "notes": ["BoltzTraP2 interpolated the bands from 1380 irreducible k-points. The sums over the Fermi surface are at 300 K, without spin–orbit coupling. The plasma frequency is Drude's, unscreened. All electrons are taken to have one mean free path λ, which isn't calculated. Correlations that make electrons heavier are left out.", "These are the figures of the magnetic order that is given, and can change much with that order."], "caution": "The crystal's structure or ground state is in some doubt; see the notes after the results.", "structure": {"cell": {"a": 4.299, "b": 12.917, "c": 3.13}, "sites": [["Mg", "2a", 0, 0, 0], ["Mg", "4i", 0, 0.3329, 0], ["Ni", "2c", 0.5, 0, 0.5], ["Ir", "4j", 0, 0.1631, 0.5]], "relaxed_in": "r²SCAN", "starting_structure": "a calculated one from the Alexandria database"}, "values": {"plasma_frequency_eV": 5.37, "rms_fermi_velocity_1e5_m_per_s": 6.65, "resistivity_times_mean_free_path_1e-16_ohm_m2": 11.8, "lowest_plasma_frequency_eV": 4.64, "highest_plasma_frequency_eV": 6.01, "resistivity_times_mean_free_path_along_best_axis_1e-16_ohm_m2": 9.4, "resistivity_times_mean_free_path_along_worst_axis_1e-16_ohm_m2": 15.4}, "ground_state": {"method": "r²SCAN", "program": "dft", "energy_above_hull_meV_per_atom": 81, "magnetic_order": "antiferromagnetic"}, "notes_on_the_results": {"notes": ["The plasma frequency is 6.01 eV along c, 5.38 along a and 4.64 along b, with a root mean square of 5.37. On their own k-mesh, these sums have 0.36 states per eV and atom at the Fermi level.", "The resistivity times λ is 9.40 × 10⁻¹⁶ Ω m² along c, 12.0 along a and 15.4 along b, with a harmonic mean of 11.8.", "The remaining notes are on the crystal's structure and ground state.", "DFT often gives a metal weak moments that the real one lacks, so this one's may not be real."]}, "run_times": {"this_property": ["r²SCAN single point with band energies, 9 runs (12 atoms, 480 k-points, spin-polarised): from 20 s (bands at 460 k-points) to 2.2 min (bands at 320 k-points) on 16 vCPUs, summing to 7.1 min.", "BoltzTraP2, band interpolation and Boltzmann transport, 4 runs (12 atoms, 18 bands): from 12 s (90 irreducible k-points) to 23 s (1,380 irreducible k-points) on 4 vCPUs (AMD EPYC), summing to 61 s.", "Together these used 2.0 vCPU-hours."]}}